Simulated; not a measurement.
{"formula": "Lu2O3", "space_group": "Ia-3", "property": "a first look at the mean thermal expansion and, from orthorhombic up, each axis's", "method": {"name": "quasi-harmonic phonons in a learned potential, starting from the crystal as relaxed in r²SCAN", "program": "the learned potential PET-OMat", "settings": {"potential": "PET-OMat"}, "run_in": "PET-OMat", "by_quantity": ["bulk modulus: PET-OMat, Reuss's bound at 300 K, on a structure that the potential relaxed and DFT didn't", "Grüneisen parameter, linear thermal expansion: PET-OMat, quasi-harmonic to first order, on a structure that the potential relaxed and DFT didn't, at 300 K", "heat capacity: PET-OMat, quasi-harmonic to first order, at constant pressure, on a structure that the potential relaxed and DFT didn't, at 300 K", "mean linear thermal expansion: PET-OMat, quasi-harmonic to first order, on a structure that the potential relaxed and DFT didn't"], "in_general": "The potential, not DFT, relaxes the crystal, whose phonons are calculated with it pulled and pushed. Grüneisen's relation gives the expansion, at the volume of 0 K. A potential's phonons can change erratically with strain. Which axis expands most is often wrong. The potential gives the forces and stresses. Our own scripts relax the crystal and take its compliance and force constants by finite differences, phonopy interpolates those, and the scripts sum over the modes.", "caveats": ["This first-order formula was chosen here over the full quasi-harmonic one because it matched measured expansions better, and this crystal may have been among those compared."]}, "notes": ["Thermal expansion, quasi-harmonic to first order, in the learned potential PET-OMat, which learned PBE. The potential itself relaxed the crystal, to 13.87 Å³ per atom, and every value here is for that structure, which DFT didn't relax. The phonons are on a dense mesh, with the crystal pulled and pushed a little. It leaves out electrons, spins, defects, melting and other changes of phase, and any anharmonicity beyond the modes' shift with strain."], "structure": {"cell": {"a": 10.358}, "sites": [["Lu", "8a", 0, 0, 0], ["Lu", "24d", 0.2831, 0, 0.25], ["O", "48e", 0.0975, 0.1417, 0.6299]], "relaxed_in": "r²SCAN", "starting_structure": "a published one from the Crystallography Open Database, whose coordinates are uncertain"}, "values": {"mean_linear_thermal_expansion_at_300_K_by_a_learned_potential_in_10⁻⁶/K": 7.4, "mean_linear_thermal_expansion_from_300_to_1000_K_by_a_learned_potential_in_10⁻⁶/K": 8.6, "mean_Grüneisen_parameter_at_300_K_by_a_learned_potential": 1.37, "thermal_pressure_coefficient_at_300_K_by_a_learned_potential_in_MPa/K": 3.34, "Reuss_bulk_modulus_at_300_K_by_a_learned_potential_in_GPa": "148.6 (and 154.5 at 0 K without vibrations)", "heat_capacity_at_constant_pressure_at_300_K_by_a_learned_potential_in_J/(K·mol_of_atoms)": 20.6, "thermal_expansion_along_a_at_300_K_by_a_learned_potential_in_10⁻⁶/K": 7.4, "thermal_expansion_along_b_at_300_K_by_a_learned_potential_in_10⁻⁶/K": 7.4, "thermal_expansion_along_c_at_300_K_by_a_learned_potential_in_10⁻⁶/K": 7.4}, "notes_on_the_results": {"notes": ["At 300 K the mean linear coefficient is 7.4 × 10⁻⁶/K. The mean coefficient is 2.8 at 100 K, 5.9 at 200 K, 8.1 at 400 K, 8.5 at 500 K, 8.8 at 700 K, 9.0 at 1000 K and 9.1 at 1300 K, and averages 8.6 from 300 to 1000 K. The modes and the stiffness are kept as at 0 K, so a real crystal's coefficient usually rises further when hot.", "At 300 K the coefficient is the mean Grüneisen parameter, 1.37, times the heat capacity, 2.43 J/(K cm³), over three times the bulk modulus, 150.8 GPa by Reuss's bound, all at the volume that zero-point motion gives at 0 K. The first two multiply to the thermal pressure coefficient, by which the pressure rises at fixed volume: 3.34 MPa/K.", "The lowest third of the modes, at 118 cm⁻¹ on average and with 96% of their kinetic energy on Lu, have a Grüneisen parameter of 1.03, and add 2.2 × 10⁻⁶/K to the mean coefficient. For the middle third (303 cm⁻¹ on average, 78% on O, which may mix unlike modes) those are 1.68 and 3.1, and for the highest (487 cm⁻¹, 98% on O) 1.50 and 2.1.", "Zero-point motion changes the static crystal's volume by +0.64%, and warming to 300 K by a further +0.37%. That takes the bulk modulus from the static crystal's 154.5 GPa to 148.6. The heat capacity at 300 K is 20.4 J/(K·mol of atoms) at constant volume, and 20.6 at constant pressure."]}, "run_times": {"this_calculation": ["The learned potential PET-OMat, relaxation (40 atoms): 8 s on 4 vCPUs (Intel Xeon).", "The learned potential PET-OMat, relaxation, and quasi-harmonic phonons in supercells (40-atom unit cell): 1.9 min on 16 vCPUs (AMD EPYC).", "Together these used 30 vCPU-minutes."]}}